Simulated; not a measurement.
{"formula": "Mg2TiO4", "space_group": "P4_122", "property": "barrier to an ion's migration", "of": {"ion": "Mg", "charge": 2, "mechanism": "vacancy", "path": "the easiest"}, "method": {"name": "HSE06 in a supercell, on paths from nudged elastic bands in the learned potential PET-MAD", "program": "The DFT code, with UPET 0.3.1 and ASE 3.30 for the paths", "known_error": "In our tests on 21 barriers of charged defects in insulators, nearly all of them vacancies, HSE06 missed the measured one by 0.16 eV on average and was too low in 17, where r²SCAN missed by 0.13 eV."}, "notes": ["The barrier is the least energy, above the lowest form of one isolated vacancy, at which the hops that were found join into an endless path. The energy to make the vacancy, its binding to other defects, and zero-point motion are left out.", "The supercell has 56 atoms and repeats every 8.5 Å, with the crystal's lattice held. The vacancy is made by removing Mg²⁺, against a uniform background charge, so no polaron goes with it. The lattice is r²SCAN's, and HSE06's own could give another barrier. The potential has no notion of charge, so its own energies may be those of another charge.", "The potential's own figures and the size corrections come from structures that the learned potential PET-MAD relaxed and DFT didn't. The potential was trained on r²SCAN, and has no notion of charge.", "Each energy has its own size correction, for the strain between the defect and its periodic copies, which the potential finds in a cell of 280 atoms. By a sum over point charges, the charge's interaction with its copies makes the barrier too high by about 0.6 eV divided by the static permittivity, which wasn't calculated.", "HSE06 samples the supercell's whole zone with one special k-point.", "The limiting hop is that of DFT's path, and needn't be the one that sets the potential's own barrier.", "An element's sites are numbered in the order in which the structure lists them.", "The search follows a limited number of forms and hops, and can miss a lower path.", "Fixed settings of the search for hops, unless a run says otherwise: BFGS relaxes the defect's forms to 0.015 eV/Å or for 150 steps, whichever comes first. Each hop is first relaxed halfway along, in up to 5 of the roomiest ways past the atoms in between. Only hops that may bear on a barrier, and a few more, get a band, by one of those ways. Another way gets one only if its middle lies below that band's top, so a lower way can be missed. A band starts with 5 to 9 images between its ends, and has springs of 1 eV/Å² and the improved tangent. FIRE moves it to 0.3 eV/Å or for 25 steps, and then, with its top image climbing and looser limits for the others, to 0.04 eV/Å or for 80 steps. A band that passes a resting place is split there. A top image that hasn't settled is then moved on its own, by BFGS. A hop is given up if its ends relax to other places, if over 0.12 eV/Å is left on its top image, or if an atom jumps over 2.2 Å between images. In a larger cell BFGS relaxes each form and saddle to 0.01 eV/Å or for 110 steps, with a saddle kept from moving along its unstable mode, or along its band if none is found. It counts as lost there if its fastest atom's distance to one of its 4 nearest neighbours changes by over 0.3 Å. Any band still running 120 minutes into the search is stopped, and so is any relaxation at 180 minutes.", "Fixed settings of the denser bands in PET-MAD: up to 12 hops that still have no saddle, and may decide the easiest path or the barrier that was asked for, get such bands from two starts, and keep the lower. Those have 7 to 35 images between their ends, whatever number the run has set, and springs of 5 eV/Å². FIRE moves them whole for up to 250 steps, and only then do their top images climb, by BFGS. They are given up 220 minutes into the search, and in this potential the search's other two limits on time are 180 minutes longer than usual.", "Fixed settings of DFT's correction of a hop: it takes up to 10 quasi-Newton steps, which start from the potential's force constants and move no atom over 0.2 Å. They end once the next is predicted to change the energy by under 0.02 eV, or 0.06 after the last that is allowed, and that change is added. A saddle whose first forces reach 0.15 eV/Å (rms) is also tested by a step off it, if any step is left. HSE06 takes its own such steps after the semilocal functional's, from that one's geometry and force constants wherever it has settled the cell.", "The remaining notes are on the crystal's structure and ground state.", "In a wide-gap oxide of Ti, V, Nb, Ta, Mo or W, the gap in r²SCAN is typically 0 to 15% below the measured edge of absorption, by our tests."], "values": {"barrier_eV": 0.8, "path_crosses_the_crystal": "along c", "hops_calculated_in_DFT": [{"between": "Mg1 and Mg1", "length_Å": 2.97, "direction": "along ⟨111⟩", "saddle_above_the_lowest_form_eV": 0.8}, {"between": "Mg2 and Mg2", "length_Å": 3.63, "direction": "along ⟨201⟩", "saddle_above_the_lowest_form_eV": 0.95}, {"between": "Mg2 and Mg2", "length_Å": 3.67, "direction": "along ⟨201⟩", "saddle_above_the_lowest_form_eV": 0.95}], "neighbours_of_the_moving_ion": {"at_the_limiting_saddle": "3 O at 1.88 to 1.92 Å", "nearest_other_atom_there": "O at 2.54 Å", "nearest_O_there_had_they_not_moved": "1.67 to 1.88 Å", "nearest_O_when_it_is_on_its_lattice_site": "6 at 2.06 to 2.10 Å"}, "size_correction_in_the_barrier_eV": -0.07, "by_the_learned_potential_alone": {"barrier_eV": 0.82, "energies_along_the_limiting_hop_without_size_correction_eV": [0.0, 0.15, 0.64, 0.9, 0.74, 0.89, 0.64, 0.15, 0.0], "limiting_hop_bows_by_Å": 0.7}}, "structure": {"cell": {"a": 5.978, "c": 8.396}, "sites": [["Mg", "4a", 0, 0.2485, 0], ["Mg", "4c", 0.2521, 0.2521, 0.375], ["Ti", "4b", 0.5, 0.2365, 0], ["O", "8d", 0.0266, 0.2627, 0.7523], ["O", "8d", 0.2607, 0.4831, 0.9834]], "relaxed_in": "r²SCAN", "starting_structure": "a calculated one from the Materials Cloud three-dimensional crystals database, as copied in the data set Massive Atomic Diversity"}, "ground_state": {"method": "r²SCAN", "program": "dft", "energy_above_hull_meV_per_atom": 5, "magnetic_order": "none"}, "notes_on_the_results": {"notes": ["As the potential relaxes it, without DFT, the vacancy is lowest at Mg1. It is 0.36 eV higher at Mg2.", "In the potential, and before any correction for the cell's size, the limiting hop has a resting place on the way, 0.16 eV below the saddle.", "For comparison, r²SCAN by the DFT code puts the limiting saddle 0.82 eV above the same form of the vacancy, with the same correction for the cell's size, where HSE06 has 0.80.", "On the vacancy as r²SCAN had relaxed it, HSE06 found forces of 0.20 eV/Å (rms), and took 1 step, which moved atoms by up to 0.02 Å. On the saddle as r²SCAN had relaxed it, HSE06 found forces of 0.19 eV/Å (rms), and took 1 step, which moved atoms by up to 0.02 Å.", "Of 6 candidate hops, the potential has a finished band for 3. Those with no finished band include one from Mg1 to Mg2, of 3.51 Å, whose roughly relaxed middle lies at 1.52 eV.", "HSE06's barrier was sought only for the easiest path. In the semilocal functional, the easiest path takes 0.82 eV, and joining hops into one network in all three directions takes 0.98 eV, by a calculation that rests partly on structures which only the potential relaxed.", "In the supercell the potential has 0.81 eV for the saddle that limits its own easiest path, and on the same structures, with no atom moved, a second potential, PET-OMat, has 1.00 eV."]}, "run_times": {"this_property": ["HSE06 single point, 12 runs: from 14 s to 35 s (both of those: 55 atoms, 1 k-point, charged cell) on 16 vCPUs (AMD EPYC), summing to 5.3 min.", "r²SCAN single point, 9 runs: from 13 s (28 atoms, 18 k-points) to 18 s (55 atoms, 1 k-point, charged cell) on 4 vCPUs (AMD EPYC), summing to 2.3 min.", "The learned potential PET-MAD, relaxations and nudged elastic bands for a vacancy's hops, then single points of the smaller cell in PET-OMat (55 atoms, at least 3 paths, minima and saddles relaxed again with 279 atoms): 3.9 min on 16 vCPUs (AMD EPYC).", "The learned potential PET-MAD, finite-difference Hessian to precondition DFT's steps, 4 runs (55 atoms): 43 to 71 s each on 4 vCPUs (AMD EPYC), summing to 3.8 min.", "Together these used 2.9 vCPU-hours."]}}